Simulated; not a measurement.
{"formula": "HfVRh6", "space_group": "P4/mmm", "property": "relaxed structure and formation energy", "method": {"name": "r²SCAN", "program": "dft", "known_error": "On alloys and other crystals with few anions or none in our tests, it missed measured formation enthalpies by 0.05 eV per atom and volumes by 1.5% on average. Its competing phases and elements may have used any of our builds. Put on one zero, their energies agreed within 0.13 meV per atom in nine of ten, but about one magnetic run in fifty ended in another state."}, "notes": ["A learned potential took the relaxation's first steps, and DFT finished it. No distortion of lower symmetry was looked for, except any that an order of spins or orbitals brings, so the crystal may be unstable against one.", "The values with spin–orbit coupling rest on a further run, with no atom moved. All the others leave it out.", "The hull is built from a list of measured and predicted phases of these elements, in the same method. Most of those were relaxed by a learned potential and then loosely by DFT, which in a few left the potential's cell as it was.", "In our tests the cohesive energies of 22 transition metals missed by 0.4 eV per atom on average, and a compound carries its elements' errors in proportion.", "The states at the Fermi level are averaged over about 0.1 eV.", "A label such as Rh1 counts that element's sites, in the structure's order.", "The formation energy is relative to hcp Hf, bcc V and fcc Rh.", "Our list of phases has no other structure of this formula, so none was compared."], "values": {"formation_energy_eV_per_atom": -0.589, "energy_above_hull_meV_per_atom": 12, "cohesive_energy_eV_per_atom": 6.05, "band_gap_eV": 0.0, "states_at_fermi_level_per_eV_per_atom": 0.6, "unenhanced_sommerfeld_coefficient_mJ_per_K2_per_mol_of_atoms": 1.4, "density_g_per_cm3": 12.35, "volume_Å3_per_atom": 14.23, "magnetic_order": "none", "formation_energy_with_spin_orbit_eV_per_atom": -0.589, "band_gap_with_spin_orbit_eV": 0.0, "states_at_fermi_level_with_spin_orbit_per_eV_per_atom": 0.6, "dimensions_of_bonding": 3, "is_polar": false, "nearest_neighbours_Å": {"Rh–Rh": 2.63, "V–Rh": 2.67, "Hf–Rh": 2.73}, "neighbours": {"Hf": "12 Rh (4 at 2.73 and 8 at 2.77 Å) [cuboctahedron]", "V": "12 Rh (8 at 2.67 and 4 at 2.73 Å) [cuboctahedron]", "Rh1": "8 Rh at 2.72 Å, 2 Hf at 2.73 Å and 2 V at 2.73 Å [cuboctahedron]", "Rh2": "8 Rh (2 at 2.63, 4 at 2.72 and 2 at 2.83 Å), 2 V at 2.67 Å and 2 Hf at 2.77 Å [cuboctahedron]"}, "shortest_distances_of_other_pairs_Å": {"Hf–Hf": 3.82, "V–V": 3.82, "Hf–V": 3.86}, "lowest_mixture_of_other_formulas": [{"formula": "HfRh3", "space_group": "Pm-3m", "share_of_atoms": 0.5, "formation_energy_eV_per_atom": -0.779, "structure_is_from": "the Materials Project"}, {"formula": "VRh3", "space_group": "P6_3/mmc", "share_of_atoms": 0.5, "formation_energy_eV_per_atom": -0.424, "structure_is_from": "the Materials Project"}], "energy_above_that_mixture_meV_per_atom": 12}, "structure": {"cell": {"a": 5.458, "c": 3.822}, "sites": [["Hf", "1a", 0, 0, 0], ["V", "1c", 0.5, 0.5, 0], ["Rh", "2f", 0, 0.5, 0], ["Rh", "4k", 0.2592, 0.2592, 0.5]], "relaxed_in": "r²SCAN", "before_relaxation": {"source": "a guess, made by putting other elements into another crystal's structure, and relaxing or resizing it with learned potentials", "space_group": "P4/mmm", "cell": {"a": 5.461, "c": 3.824}, "sites": [["Hf", "1a", 0, 0, 0], ["V", "1c", 0.5, 0.5, 0], ["Rh", "2f", 0, 0.5, 0], ["Rh", "4k", 0.2596, 0.2596, 0.5]]}}, "notes_on_the_results": {"notes": ["The VRh₃ in the mixture lies 9 meV per atom below a measured form, which is in space group Pm-3m (COD 1523066).", "The relaxed crystal is itself among the listed phases, one built by analogy with a form of HfWRh₆.", "No lower state came from starting with parallel or opposed spins."]}, "run_times": {"relaxation_and_ground_state": ["The learned potential PET-OMat, first guess at the structure, which DFT may not use (8 atoms): 8 s on 4 vCPUs (AMD EPYC).", "r²SCAN single point, 11 runs: from 8 s (8 atoms, 300 k-points, light settings) to 24 s (16 atoms, 160 k-points, spin-polarised, light settings) on 4 vCPUs (AMD EPYC), summing to 2.6 min.", "r²SCAN single point (16 atoms, 160 k-points, spin-polarised, light settings): 16 s on 16 vCPUs (AMD EPYC).", "r²SCAN relaxation (8 atoms, 320 k-points, 5 steps): 16 s on 4 vCPUs (AMD EPYC).", "r²SCAN relaxation (8 atoms, 784 k-points, 4 steps): 7 s on 16 vCPUs (AMD EPYC).", "r²SCAN single point with band energies (8 atoms, 350 k-points, bands at 194 k-points): 20 s on 4 vCPUs (AMD EPYC).", "r²SCAN single point with density of states (8 atoms, 250 k-points, 2,000-point k-mesh for the density of states): 19 s on 4 vCPUs (AMD EPYC).", "r²SCAN+SOC single point with density of states (8 atoms, 250 k-points, 2,000-point k-mesh for the density of states): 28 s on 16 vCPUs (AMD EPYC).", "Together these used 28 vCPU-minutes."]}}